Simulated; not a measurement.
{"formula": "BaTiNb2O8", "space_group": "C2/m", "property": "effective masses", "method": {"name": "r²SCAN without spin–orbit coupling or phonons, as the bare bands' conductivity masses, averaged over each edge's carriers at 300 K", "program": "The DFT code and BoltzTraP2 26.3.1", "known_error": "We have no test on bands as narrow as its holes', whose masses depend strongly on the functional, and whose real carriers often hop as small polarons, while in our tests the electrons' masses of 12 semiconductors were 8% off HSE06's."}, "notes": ["A carrier's mass is the harmonic mean over directions.", "The distance to the next band is the least at one k-point, among the states within 0.1 eV of the edge.", "Coordinates of k are in the reciprocal axes of the conventional cell.", "The remaining notes are on the crystal's structure and ground state.", "In a wide-gap oxide of Ti, V, Nb, Ta, Mo or W, the gap in r²SCAN is typically 0 to 15% below the measured edge of absorption, by our tests."], "structure": {"cell": {"a": 8.95, "b": 5.871, "c": 7.594, "beta": 92.57}, "sites": [["Ba", "2a", 0, 0, 0], ["Ti", "2c", 0, 0, 0.5], ["Nb", "4i", 0.3693, 0, 0.7042], ["O", "4i", 0.2128, 0, 0.5383], ["O", "4i", 0.3032, 0, 0.9228], ["O", "8j", 0.0153, 0.2337, 0.3149]], "relaxed_in": "r²SCAN", "starting_structure": "a calculated one from the Alexandria database"}, "values": {"electron_mass_mₑ": 1.6, "electron_masses_by_direction_mₑ": {"along b": 0.85, "along a": 1.7, "along c": 12}, "electron_density_of_states_mass_mₑ": 2.1, "effective_density_of_conduction_states_at_300_K_per_cm3": 7.6e+19, "conduction_bottom_at": "Γ", "distance_to_the_next_conduction_band_eV": 0.42, "hole_mass_mₑ": 3.1, "hole_masses_by_direction_mₑ": {"along b": 1.4, "at 3° from c": 7.7, "at 3° from the normal to the bc plane": 12}, "hole_density_of_states_mass_mₑ": 4.3, "effective_density_of_valence_states_at_300_K_per_cm3": 2.2e+20, "valence_top_at": "zone-boundary point k = (1, 0, 0)", "distance_to_the_next_valence_band_eV": 0.07}, "ground_state": {"method": "r²SCAN", "program": "dft", "energy_above_hull_meV_per_atom": 122, "magnetic_order": "none"}, "run_times": {"this_property": ["r²SCAN single point with band energies (12 atoms, 48 k-points, bands at 82 k-points): 13 s on 4 vCPUs (AMD EPYC).", "r²SCAN single point with band energies, 4 runs (12 atoms, 48 k-points): from 10 s (bands at 320 k-points) to 13 s (bands at 258 k-points) on 16 vCPUs (AMD EPYC), summing to 46 s.", "BoltzTraP2, band interpolation and Boltzmann transport (12 atoms, 7 bands, 594 irreducible k-points): 11 s on 4 vCPUs (AMD EPYC).", "Together these used 14 vCPU-minutes."]}}